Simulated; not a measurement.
{"formula": "Au6Sn2Sb", "space_group": "C2/m", "property": "optical response and colour of a metal", "method": {"name": "r²SCAN", "program": "dft", "known_error": "In our tests on 21 metals, its reflectance near 633 nm missed the measured one by 4 percentage points in the median, but by 19 to 28 in copper, TiN and AuAl₂, and in an earlier test by 38 in VN."}, "notes": ["The spectrum is that of independent particles, without local fields or spin–orbit coupling. The free electrons' damping isn't calculated, but taken as 0.1 eV. The transitions between bands are smeared by 0.1 eV, and their lifetimes, which would smooth peaks and dips, are left out.", "A reflectance is a flat surface's at normal incidence, and the colour is that of its mirror reflection in daylight. They and ε are means over polarisations. The film is free-standing and has that mean ε, and the sunlight is AM1.5G. The sphere is far smaller than the wavelength, and a value for a range is a mean over photon energy.", "r²SCAN puts the filled d bands of Au too high, so any transitions from them begin too low, in a true metal by some tenths of an eV.", "The lowest plasmon is taken as the first energy at which ε₁ rises through zero with an ε₂ under 2, or under 5 if that zero is sharp. The strongest peak of energy loss can lie far higher. Over 8 eV ε₁ often grazes zero, so the plasmon can be many eV wide, and another zero could have counted. Its energy hasn't been tested against measurement."], "structure": {"cell": {"a": 8.454, "b": 5.208, "c": 8.7, "beta": 104.52}, "sites": [["Au", "4i", 0.05, 0, 0.6738], ["Au", "4i", 0.2806, 0, 0.3107], ["Au", "4i", 0.33, 0, 0.9778], ["Sn", "4i", 0.3797, 0, 0.6481], ["Sb", "2a", 0, 0, 0]], "relaxed_in": "r²SCAN", "starting_structure": "a calculated one from the Alexandria database"}, "values": {"unscreened_plasma_energy_of_free_electrons_eV": 6.26, "least_unscreened_plasma_energy_over_polarisations_eV": 5.16, "polarisation_of_plasmon_and_onset": "in the direction in which the crystal conducts best", "lowest_plasmon_eV": 10.34, "interband_onset_eV": null, "reflectance_percent": {"450 nm": 71, "550 nm": 73, "633 nm": 72, "650 nm": 73}, "permittivity_at_633_nm": {"ε1": -17, "ε2": 23}, "interband_ε2": {"0.5 eV": 116, "0.75 eV": 83, "1 eV": 56, "1.25 eV": 41, "1.5 eV": 32, "2 eV": 23, "3 eV": 10, "5 eV": 5.3}, "plasmonic_quality_−ε1/ε2_at_633_nm": 0.75, "colour_CIELAB": {"L*": 88, "a*": 0, "b*": 1, "C*": 1}, "sunlight_absorbed_by_an_opaque_piece_percent": 24, "daylight_through_a_10_nm_film_percent": 18, "width_of_hyperbolic_range_eV": 0.0, "absorption_of_a_small_sphere_in_water_um2_per_um3": {"400 to 700 nm": 12, "700 to 1350 nm": 2.7}, "mean_interband_ε2_from_800_to_2500_nm": 62}, "ground_state": {"method": "r²SCAN", "program": "dft", "energy_above_hull_meV_per_atom": 71, "magnetic_order": "none"}, "notes_on_the_results": {"notes": ["The free electrons' plasma energy is 6.26 eV (6.9 along b, 6.6 at 26° from a and 5.2 at 41° from c). The plasmon is given for light polarised in the direction in which the crystal conducts best. With the transitions between bands, the lowest plasmon lies at 10.34 eV, where that polarisation's ε₁ rises through zero and ε₂, with the free electrons' part, is 1.7.", "For light polarised in the direction in which the crystal conducts best, the ε₂ of the transitions between bands is already over 1 at 0.3 eV, the lowest energy that is looked at, so no onset is given. A clear window, in which it stays under 1 just above the plasmon, is looked for only where the plasmon lies under 5 eV.", "At 633 nm, by axis, ε is −23 + 19i along b, −20 + 25i perpendicular to the bc plane and −9.9 + 25i along c. Depending on the polarisation, the reflectance runs from 65 to 78%, a contrast of 13 points.", "The absorption of a small sphere of it in water has no strong, clear peak between 0.5 and 5 eV, but rises to 101 μm² per μm³ by 5 eV. The sphere's plasmon needs ε₁ near −3.5 and a small ε₂."]}, "run_times": {"this_property": ["r²SCAN single point with independent-particle optics (9 atoms, 324 k-points, 135 bands, k·p interpolation between the k-points): 4.7 min on 4 vCPUs (Intel Xeon)."]}}